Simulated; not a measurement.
{"formula": "Li3YSc2Se6", "space_group": "C2/m", "property": "Bader charges", "method": {"name": "r²SCAN, with Bader's analysis of the density", "program": "our DFT code", "known_error": "In our tests on over 100 crystals, our DFT code's and VASP's mean charges of an element differed by 0.01 e in the median, and by about 0.3 e at most, in perchlorates, where our DFT code's match a calculation with all the electrons."}, "notes": ["A Bader charge is not an oxidation state: in a salt it's usually smaller, and in an alloy it also counts how the atoms share the space.", "Our own script averages the atoms' charges, and gives any maximum of the density on a bond between two like atoms of a non-metal or metalloid to those atoms.", "The remaining notes are on the crystal's structure and ground state.", "The gap in r²SCAN is typically 20 to 30% too narrow, by our tests."], "values": {"mean_charges_e": {"Li": 0.91, "Y": 1.95, "Sc": 1.82, "Se": -1.39}, "mean_basin_volumes_Å3": {"Li": 4.0, "Y": 14.7, "Sc": 10.8, "Se": 35.0}}, "structure": {"cell": {"a": 6.807, "b": 11.791, "c": 6.82, "beta": 109.44}, "sites": [["Li", "2a", 0, 0, 0], ["Li", "4g", 0, 0.3327, 0], ["Y", "2d", 0, 0.5, 0.5], ["Sc", "4h", 0, 0.1667, 0.5], ["Se", "4i", 0.236, 0, 0.7456], ["Se", "8j", 0.2457, 0.173, 0.2561]], "relaxed_in": "r²SCAN", "starting_structure": "a calculated one from the Alexandria database"}, "ground_state": {"method": "r²SCAN", "program": "our DFT code", "energy_above_hull_meV_per_atom": 6, "magnetic_order": "none"}, "run_times": {"this_property": ["Our DFT code, r²SCAN single point with Bader charges (12 atoms, 180 k-points): 50 s on 4 vCPUs (Intel Xeon)."]}}